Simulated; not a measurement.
{"formula": "HfZrNi", "space_group": "Fddd", "property": "relaxed structure and formation energy", "method": {"name": "r²SCAN", "program": "dft", "known_error": "On alloys and other crystals with few anions or none in our tests, it missed measured formation enthalpies by 0.05 eV per atom and volumes by 1.5% on average. Its competing phases and elements may have used any of our builds. Put on one zero, their energies agreed within 0.13 meV per atom in nine of ten, but about one magnetic run in fifty ended in another state."}, "notes": ["A learned potential took the relaxation's first steps, and DFT finished it. No distortion of lower symmetry was looked for, except any that an order of spins or orbitals brings, so the crystal may be unstable against one.", "The values with spin–orbit coupling rest on a further run, with no atom moved. All the others leave it out.", "The hull is built from a list of measured and predicted phases of these elements, in the same method. Most of those were relaxed by a learned potential and then loosely by DFT, which in a few left the potential's cell as it was.", "In our tests the cohesive energies of 22 transition metals missed by 0.4 eV per atom on average, and a compound carries its elements' errors in proportion.", "The states at the Fermi level are averaged over about 0.1 eV.", "The formation energy is relative to hcp Hf, ω-Zr (lower in r²SCAN than its usual form) and ferromagnetic fcc Ni."], "structure": {"origin_choice": 2, "cell": {"a": 5.028, "b": 8.972, "c": 19.128}, "sites": [["Hf", "16g", 0.125, 0.125, 0.0458], ["Zr", "16f", 0.125, 0.4585, 0.125], ["Ni", "16g", 0.125, 0.125, 0.4995]], "relaxed_in": "r²SCAN", "before_relaxation": {"source": "a calculated one from the Alexandria database", "space_group": "Fddd", "origin_choice": 2, "cell": {"a": 5.059, "b": 9.003, "c": 19.231}, "sites": [["Hf", "16g", 0.125, 0.125, 0.0461], ["Zr", "16f", 0.125, 0.4582, 0.125], ["Ni", "16g", 0.125, 0.125, 0.4999]]}}, "values": {"formation_energy_eV_per_atom": -0.31, "energy_above_hull_meV_per_atom": 24, "cohesive_energy_eV_per_atom": 5.88, "band_gap_eV": 0.0, "states_at_fermi_level_per_eV_per_atom": 1.0, "unenhanced_sommerfeld_coefficient_mJ_per_K2_per_mol_of_atoms": 2.36, "density_g_per_cm3": 10.11, "volume_Å3_per_atom": 17.98, "magnetic_order": "none", "formation_energy_with_spin_orbit_eV_per_atom": -0.315, "band_gap_with_spin_orbit_eV": 0.0, "states_at_fermi_level_with_spin_orbit_per_eV_per_atom": 0.98, "dimensions_of_bonding": 3, "is_polar": false, "nearest_neighbours_Å": {"Ni–Ni": 2.57, "Hf–Ni": 2.67, "Zr–Ni": 2.8}, "neighbours": {"Hf": "4 Ni (2 at 2.67 and 2 at 2.71 Å), 3 Hf (1 at 3.03 and 2 at 3.11 Å) and 8 Zr (4 at 3.29, 2 at 3.35 and 2 at 3.58 Å)", "Zr": "4 Ni (2 at 2.80 and 2 at 2.83 Å), 3 Zr (2 at 2.93 and 1 at 2.99 Å) and 8 Hf (4 at 3.29, 2 at 3.35 and 2 at 3.58 Å)", "Ni": "2 Ni at 2.57 Å, 4 Hf (2 at 2.67 and 2 at 2.71 Å) and 4 Zr (2 at 2.80 and 2 at 2.83 Å)"}, "lowest_mixture_of_other_formulas": [{"formula": "HfNi", "space_group": "Cmcm", "share_of_atoms": 0.5, "formation_energy_eV_per_atom": -0.5, "structure_is_from": "the Materials Project"}, {"formula": "HfZr2", "space_group": "P6/mmm", "share_of_atoms": 0.25, "formation_energy_eV_per_atom": -0.03, "structure_is_from": "OQMD"}, {"formula": "Zr2Ni", "space_group": "I4/mcm", "share_of_atoms": 0.25, "formation_energy_eV_per_atom": -0.305, "structure_is_from": "the Materials Project"}], "energy_above_that_mixture_meV_per_atom": 24}, "notes_on_the_results": {"notes": ["Another structure of this formula, one from Alexandria in space group Fmmm, lies 6 meV per atom below the crystal. That structure has a formation energy of −0.315 eV per atom and 18.0 Å³ per atom, and is listed with 6 atoms in its primitive cell. On its own mesh of k-points, that structure's gap is zero in r²SCAN.", "No lower state came from starting with parallel or opposed spins."]}, "run_times": {"relaxation_and_ground_state": ["The learned potential PET-OMat, first guess at the structure, which DFT may not use (12 atoms): 16 s on 4 vCPUs (Intel Xeon).", "r²SCAN single point, 13 runs (12 atoms): from 31 s (160 k-points, light settings) to 1.8 min (160 k-points, spin-polarised, light settings) on 4 vCPUs (Intel Xeon), summing to 16 min.", "r²SCAN single point, 5 runs: from 21 s (12 atoms, 480 k-points) to 78 s (24 atoms, 80 k-points, spin-polarised, light settings) on 16 vCPUs (Intel Xeon), summing to 3.5 min.", "r²SCAN relaxation (12 atoms, 243 k-points, 7 steps): 26 s on 16 vCPUs (Intel Xeon).", "r²SCAN single point with band energies (12 atoms, 240 k-points, bands at 229 k-points): 50 s on 16 vCPUs (Intel Xeon).", "r²SCAN single point with density of states (12 atoms, 96 k-points, 768-point k-mesh for the density of states): 27 s on 16 vCPUs (Intel Xeon).", "r²SCAN+SOC single point with density of states (12 atoms, 96 k-points, 768-point k-mesh for the density of states): 60 s on 16 vCPUs (Intel Xeon).", "Together these used 2.7 vCPU-hours."]}}